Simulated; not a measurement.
{"material": "amorphous In₅₅Zn₄₅ oxide", "nominal_atomic_percent": {"In": 24.18, "O": 56.04, "Zn": 19.78}, "how_its_cells_were_made": "The learned potential PET-MAD-S 1.6 cooled 6 melts of about 99 atoms (starting temperature 2900 to 3400 K) at 65 to 220 K/ps, with its pressure corrected to DFT's, to 45% of their starting temperature, and then to 300 K in a few ps. VASP, in r²SCAN+rVV10 without spin, then relaxed each glass's atoms and volume at 0 K. Springs kept the hot anions from pairing. So fast a quench leaves more disorder than a real glass has, and the composition may really crystallise or unmix.", "cell": "Number 1 of 6. One cell's values scatter about the glass's.", "atoms_in_the_cell": {"In": 24, "O": 56, "Zn": 20}, "structure": {"method": "A learned potential's quench, last relaxed in r²SCAN+rVV10 by our DFT code.", "cubic_cell_side_angstrom": 10.908, "positions_angstrom": {"In": [[4.58, 9.75, 9.94], [8.53, 6.08, 2.73], [0.03, 5.69, 7.0], [7.99, 3.2, 6.43], [6.63, 9.06, 2.34], [2.62, 1.51, 4.33], [1.8, 8.31, 5.66], [7.97, 3.33, 1.53], [9.75, 1.95, 8.59], [8.63, 8.35, 5.42], [9.55, 0.57, 3.65], [6.49, 7.18, 8.12], [9.0, 4.97, 9.62], [6.15, 6.14, 0.26], [6.4, 0.65, 4.59], [0.25, 0.09, 6.32], [3.09, 4.1, 1.51], [1.25, 10.22, 9.29], [3.11, 7.29, 8.43], [0.74, 5.87, 2.6], [5.3, 8.67, 5.54], [4.83, 1.1, 1.73], [7.33, 10.85, 7.53], [2.75, 2.02, 9.71]], "O": [[2.36, 10.57, 5.59], [4.87, 4.57, 0.39], [3.22, 0.19, 8.86], [7.59, 2.05, 8.19], [4.39, 8.84, 7.46], [3.56, 8.0, 4.52], [2.14, 3.45, 3.38], [5.71, 7.18, 2.04], [9.56, 7.18, 6.79], [1.01, 4.22, 0.88], [0.84, 9.22, 7.42], [5.79, 7.94, 10.01], [9.5, 3.04, 10.33], [2.14, 3.81, 8.9], [6.08, 3.75, 6.02], [5.42, 0.69, 6.52], [8.15, 5.3, 0.75], [10.46, 9.24, 9.91], [0.35, 1.51, 4.63], [10.08, 4.72, 3.3], [7.26, 4.39, 3.16], [5.25, 9.87, 3.8], [3.18, 2.67, 6.01], [4.7, 2.75, 8.9], [4.66, 5.91, 7.97], [10.69, 6.02, 9.12], [10.54, 10.26, 2.13], [7.16, 9.78, 5.73], [1.99, 8.85, 1.89], [7.91, 8.76, 8.24], [2.72, 8.77, 9.95], [9.54, 3.97, 7.54], [9.46, 1.89, 1.88], [4.36, 5.18, 4.46], [2.89, 0.39, 2.66], [10.15, 9.77, 4.87], [7.59, 0.03, 2.95], [6.3, 10.82, 9.4], [8.22, 1.7, 5.05], [6.5, 7.02, 6.02], [6.75, 1.84, 0.69], [2.83, 6.14, 10.18], [0.92, 4.26, 5.81], [8.0, 7.87, 3.54], [5.05, 2.0, 3.61], [3.5, 2.25, 0.7], [7.11, 5.57, 9.23], [1.08, 0.97, 10.78], [0.82, 1.44, 7.94], [9.43, 0.15, 7.59], [8.09, 9.45, 0.79], [1.95, 6.62, 6.89], [0.64, 7.26, 4.29], [10.22, 7.19, 1.8], [5.03, 10.07, 1.07], [2.74, 6.1, 2.12]], "Zn": [[6.27, 1.94, 9.68], [0.15, 8.71, 3.16], [8.16, 0.47, 1.11], [1.64, 3.04, 7.18], [4.19, 4.61, 9.41], [0.05, 2.53, 0.71], [3.47, 9.44, 3.02], [2.56, 7.53, 0.62], [9.97, 8.8, 0.76], [4.26, 6.67, 3.22], [4.87, 2.52, 7.0], [0.13, 3.37, 4.19], [1.19, 5.11, 10.05], [1.42, 10.77, 1.48], [9.94, 8.43, 8.26], [7.42, 9.24, 10.01], [5.22, 5.51, 6.17], [2.7, 4.47, 5.02], [5.7, 3.78, 4.02], [3.71, 10.72, 7.01]]}}, "density": {"method": "The volume that VASP's r²SCAN+rVV10 gave after the learned potential's quench.", "known_error": "It was 4% from the measured density (root mean square) in 45 oxide glasses and dense films.", "g_per_cm3": 6.34}, "thermal_conductivity": {"method": "Calculated by the harmonic theory of Allen and Feldman, in r²SCAN+rVV10 without spin, by our plane-wave PAW DFT code. That relaxed the cell's atoms again at its volume, to 0.003 eV/Å, and found its force constants by perturbation theory, at 500 eV and Γ. They were interpolated to 4×4×4 wavevectors, with the long-ranged forces of the Born charges. A mode's diffusivity sums its couplings to the others by the heat flux, and we gave that sum's delta function a Gaussian's standard deviation of 0.94 meV, which is four spacings of the lower half of the modes. The modes have Bose–Einstein statistics, and the structure is frozen at every temperature. Anharmonicity, the long free paths of sound waves, any electrons' heat and a film's interfaces are left out.", "known_error": "It usually reads low, and it failed its check on films. For about 55 bulk oxide glasses at room temperature, it gave a median 0.8 of the measured value, and 0.65 to 1.1 for eight in ten. About a quarter of those were measured as diffusivities, which we multiplied by our own heat capacities. For 19 oxide and nitride films the median was 0.8 too, but that range was 0.5 to 1.6, and it predicted the changes between one laboratory's films no better than assuming none. In–Zn and In–Ga–Zn oxides read 0.45 to 0.75, and no oxide of Hf or Zr could be checked. Other temperatures are nearly unchecked, and the cold values can be much lower still, as Si₃N₄'s was at 100 K.", "at_300_k_w_per_m_k": 0.761, "along_x_y_and_z_at_300_k_w_per_m_k": [0.713, 0.78, 0.789], "by_temperature_w_per_m_k": {"100 K": 0.449, "150 K": 0.577, "200 K": 0.663, "250 K": 0.721, "300 K": 0.761, "400 K": 0.807, "500 K": 0.832, "600 K": 0.847}}, "dielectric_response": {"method": "Perturbation theory in r²SCAN+rVV10 by our DFT code, on a shifted 2×2×2 mesh, with the ions' part from the harmonic modes at Γ. One soft mode can dominate that part in a cell.", "known_error": "These weren't themselves checked against measurements. In 356 oxide cells both constants were a median 2% above those of a method in VASP, whose static constant erred by about 25% against measured oxides. That one was 1.6 to 1.8 times too high for five of nine films with much La or Zr, and only 0.4 to 0.6 of the four highest measured constants, those of Nb₂O₅, SrTa₂O₆, LaLuO₃ and a bismuth borate.", "electronic_dielectric_constant": 4.54, "static_dielectric_constant": 14.1, "mean_born_charges_e": {"In": 3.19, "O": -2.12, "Zn": 2.1}}, "notes_on_the_results": {"remarks": ["2 of the 6 melts showed Bragg peaks at first, and ended amorphous only when cooled again, faster."]}, "run_times": ["r²SCAN+rVV10 relaxation, perturbation theory with a field and Allen–Feldman sums in our DFT code (100 atoms): 695 s on 16 vCPUs (AMD EPYC)."]}